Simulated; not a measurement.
{"film": "amorphous Ga–Zn oxide (Ga:Zn = 1:1)", "defect": "one added H", "method": "Plane-wave PAW DFT in VASP 6.6.1, with the potentials In_d, Ga_d_GW, Zn, O and H, at 450 eV, in a periodic amorphous cell of about 72 metal atoms, made self-consistent at the one k-point (¼, ¼, ¼). Each run begins with a rough one in PBEsol, which in a charged cell gives a BRMIX warning, as it starts from neutral atoms. Every run is a single point at a structure that r²SCAN relaxed in our DFT code, in a cell that a learned potential had quenched. A defect's structure is a minimum from a search about one site. It needn't be the lowest there, nor its charge the stable one. The cell has one defect for about 100 O, and a uniform background cancels any charge. Its O are matched to the perfect film's by the least movement, which also names any vacant site, and a distance from the defect is from the nearest of that site and its H. r²SCAN and LAK are meta-GGAs, and HSE06 is a screened hybrid. A shift is a core electron's binding energy, as XPS sees it, less its element's mean in the perfect cell. An initial-state shift has no hole, and is that of the depth of r²SCAN's 1s level, for the metals too. A shift with the hole comes from the cost in total energy of taking an electron from one atom's O 1s, In 3d, Ga 2p or Zn 2p shell and out of the cell, while the valence electrons relax, without spin, and the atoms and the other core electrons are held. That cost less the 1s level's depth is set against its mean over eight O, or two atoms of that metal, drawn at random from the perfect cell, and the difference is added to the initial-state shift. A defect's cell is aligned with the perfect one on the levels of the half of the atoms that lie furthest from the defect. The atoms described are any hydroxyl's O, the nearest metal to any H on metal and, where electrons are trapped, the nearby metal or pair of metals whose spheres gain most s electrons in r²SCAN. Beside an H, those must also match the metals that hold the electrons in our DFT code. If that leaves no O or no metal, the most changed one is added, which is that within 4 Å whose 1s level the defect moves most, up or down. In, Ga and Zn count as bonded to O within 2.65, 2.35 and 2.5 Å, and to H within 2.45, 2.2 and 2.25, and H to O within 1.3.", "film's_making": "The film is modelled by 8 cubic, periodic and stoichiometric cells of 162 atoms, with no surface and no hydrogen of their own. A learned potential cooled each from a melt, at 10 K/ps from 1,900 to 700 K, at no pressure. r²SCAN relaxed the cells to zero pressure, though a cube keeps a shear stress of about 1 GPa, and aged them: it put a vacancy (neutral, and +2) or a proton at each O, or a hydride beside each metal atom, relaxed, undid that and relaxed again, and kept any form that was over 0.04 eV lower with no O–O or metal–metal bond. A wider search can still find lower ones. A sputtered or ALD film isn't made so, and its structure may differ.", "known_errors": "An initial-state shift can have the wrong sign beside a defect: in our first 450 or so defects, r²SCAN's hole added 0.4 to 1.0 eV at a hydroxyl, and took 0.3 to 1.0 eV from a metal with trapped electrons, 0.2 ± 0.1 from a hydride's metal and 0.1 ± 0.2 from an O beside a vacancy. Beside a charged defect that was alone, with no free carriers, the shifts would be roughly 0.2 eV higher for each positive charge and lower for each negative one, which can be 100% of them, and that isn't added. The few drawn atoms leave the zero of the shifts with a hole unsure by about 0.04 eV, or 8% of a shift of 0.5 eV. In five defects' cells, a cutoff of 600 eV or four k-points moved r²SCAN's shifts by at most 0.01 eV, or 2% of their mean size. Between gases, such shifts were within about 5% of those of PySCF with all electrons, though each metal had only two or three gases. No larger cell was tried, and no second code has repeated a film.", "lab_check": "Against hydroxyls' measured O 1s shifts in eight crystalline hydroxides and oxyhydroxides, r²SCAN's were 14% (0.16 eV) off on average, mostly too small, which passes our bar of 25%. LAK's and HSE06's were 12% off. In amorphous InGaZnO₄, ZnGa₂O₄ and ZnAl₂O₄, seven separations of O 1s from a metal's line, less the same in that metal's own oxide, were 92% (0.23 eV) off in r²SCAN, which misses that bar, though the sources themselves scatter by 0.1 to 0.3 eV. The shifts of metal–metal bonds in GaSe and InSe had the right sign and were 33% too small, but are too few for a test. No shift at a vacancy or a hydride was checked.", "series": "XPS shifts: added H atoms in amorphous Ga–Zn oxide (Ga:Zn = 1:1)", "cell": {"name": "cell 6, site 89", "atoms_with_no_defect": "Ga36 Zn36 O90", "side_Å": 12.66, "film's_density_g/cm³": 5.17}, "charge": "+1", "hydrogen_is": "a hydroxyl", "atoms_within_4_Å_of_the_defect_or_described_below,_by_their_numbers_in_this_cell,_xyz_in_Å": "H 162: 0.00 0.00 0.00; O 148: 0.88 -0.26 0.35; O 117: -1.95 0.00 0.23; Ga 21: 1.11 0.70 2.00; Ga 22: 2.21 -0.95 -0.80; Ga 13: -1.83 -1.81 0.27; O 126: -0.18 1.94 1.73; O 89: -1.01 -2.37 -1.31; Zn 48: -1.96 1.23 1.82; Zn 65: -0.02 3.07 0.19; O 83: 2.36 0.30 -2.13; O 121: -0.26 2.73 -1.70; O 136: -1.00 -2.50 1.81; Zn 70: 1.14 1.87 -2.59; Zn 45: -1.01 -1.44 -3.06; O 150: 0.78 -0.47 3.42; O 129: 1.96 -2.72 -1.27; Zn 69: -3.61 0.69 -0.60; O 125: 3.40 -1.54 0.52; Zn 71: -0.86 -1.40 3.43; O 88: 2.89 0.91 2.37; O 92: 1.86 3.38 0.54", "about_this_form": ["The film doesn't go back once this defect is undone, so its changes include a lasting rearrangement."], "atoms": [{"line": "O 1s of atom 148", "is": "a hydroxyl's O", "neighbours_(and_how_many_O_each_metal_has)": "Ga at 1.89 Å (4 O), Ga at 1.92 Å (4 O); H at 0.982 Å", "from_the_defect_Å": 0.98, "in_the_perfect_film": "Ga at 1.86 Å (4 O), Ga at 1.89 Å (4 O), Ga at 1.89 Å (4 O)", "moved_from_there_Å": 0.26, "initial-state_shift_in_r²SCAN_eV": 1.12, "of_which_the_change_from_the_perfect_film_eV": 0.62, "shift_with_the_hole_eV": {"r²SCAN": 1.88, "LAK": 2.01, "HSE06": 1.92}}, {"line": "Zn 2p of atom 69", "is": "the most changed metal within 4 Å", "neighbours": "O at 1.95, 1.98, 2.06, 2.10 and 2.44 Å; nearest metal Zn at 2.98 Å", "from_the_defect_Å": 3.72, "in_the_perfect_film": "O at 1.98, 2.03, 2.10, 2.10 and 2.18 Å; nearest metal Zn at 2.98 Å", "moved_from_there_Å": 0.13, "initial-state_shift_in_r²SCAN_eV": -0.06, "of_which_the_change_from_the_perfect_film_eV": 0.17, "shift_with_the_hole_eV": {"r²SCAN": -0.04, "LAK": -0.02, "HSE06": -0.07}}], "other_atoms_within_4_Å": {"columns": "the atom (and its neighbours), its distance from the defect in Å, its initial-state shift in r²SCAN, and the change in that from the perfect film, in eV", "rows": ["O 117 (GaZn2, was GaZn3) 1.96 -0.10 0.19", "Ga 21 (4 O) 2.39 0.07 0.01", "Ga 22 (4 O) 2.53 0.33 0.10", "Ga 13 (4 O) 2.59 0.12 -0.09", "O 126 (GaZn2) 2.61 -0.46 -0.07", "O 89 (Ga2Zn) 2.89 0.21 -0.21", "Zn 48 (4 O) 2.94 -0.28 0.02", "Zn 65 (4 O) 3.07 -0.19 -0.10", "O 83 (Ga2Zn) 3.19 0.12 -0.05", "O 121 (GaZn2) 3.23 -0.40 -0.06", "O 136 (Ga2Zn) 3.24 0.51 -0.04", "Zn 70 (4 O) 3.39 -0.01 -0.08", "Zn 45 (4 O) 3.53 0.12 -0.07", "O 150 (Ga2Zn) 3.54 -0.05 -0.04", "O 129 (Ga2Zn) 3.59 -0.12 0.02", "O 125 (Ga2Zn2, was Ga2Zn) 3.77 0.27 0.06", "Zn 71 (4 O) 3.80 0.12 -0.11", "O 88 (Ga2Zn) 3.85 0.04 -0.07", "O 92 (GaZn2) 3.90 -0.61 -0.07"]}, "initial-state_shifts_in_r²SCAN_of_the_cell's_89_O_other_than_a_hydroxyl's": {"mean_change_from_the_perfect_film_of_the_11_within_4_Å_eV": -0.03, "greatest_eV": {"here": 1.02, "at_the_same_sites_in_the_perfect_film": 1.06}, "number_over_+0.8_eV": {"here": 2, "at_the_same_sites_in_the_perfect_film": 1}}, "rough_addition_to_the_shifts_beside_the_defect_if_it_were_alone,_with_no_background_or_free_carriers,_as_a_point_charge_in_the_film's_calculated_static_permittivity_eV": 0.24, "mean_seconds_for_one_hole_on_16_vCPUs,_with_the_last_two_starting_from_r²SCAN's_orbitals": {"the start in PBEsol": 194, "r²SCAN": 239, "LAK": 250, "HSE06": 2280}, "run_times": ["r²SCAN ground state, with core levels and field gradients, in VASP, 2 runs (162 to 163 atoms): 520 to 529 s each on 16 vCPUs (AMD EPYC).", "single points with a core hole in r²SCAN, then LAK, then HSE06, in VASP, 2 runs (163 atoms): 2,373 to 3,556 s each on 16 vCPUs (AMD EPYC, Intel Xeon).", "LAK ground state, with core levels and field gradients, in VASP (163 atoms): 725 s on 16 vCPUs (AMD EPYC).", "HSE06 ground state, with core levels and field gradients, in VASP (163 atoms): 4,468 s on 16 vCPUs (AMD EPYC)."]}